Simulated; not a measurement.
{"formula": "CaSn4Te5", "space_group": "I4/mmm", "property": "Seebeck coefficient against doping and temperature", "of": {"carriers": "electrons"}, "method": {"name": "Boltzmann equation at a constant relaxation time, on r²SCAN's bands with spin–orbit coupling and without rVV10", "program": "The DFT code and BoltzTraP2 26.3.1", "known_error": "In our tests on 18 doped crystals with gaps under 1 eV in r²SCAN, it missed 76 measured coefficients by 24 μV/K in the median, and nine in ten by under 100. Our checks add no k-points between the lines that a note describes, so a value can occasionally be off by several times what they show, above all where many bands cross near an edge, as in a supercell."}, "notes": ["The undoped values hang on the gap, and the coefficient above all on the assumption that electrons and holes have the same relaxation time. At 300 K they hold only for a perfect crystal, since a real one's defects can outnumber so few carriers.", "Each mass is that of one parabolic band with as many electrons and the same conductivity or Seebeck coefficient. Those are of the electrons alone, and count the undoped crystal's own among them.", "The values without an axis are for grains of all orientations side by side.", "While one sign of carrier conducts, the coefficient depends on how the relaxation time changes with energy, and not on its length. The second set of values has scattering in proportion to the density of states, which in doped crystals missed measurements by more, nearly always falling short, and sometimes had the wrong sign.", "Doping only moves the Fermi level in the static crystal's bands, which is crude at 10²¹ per cm³. Phonon drag and polarons are left out, and whether the crystal can be so doped or so heated isn't calculated.", "The remaining notes are on the crystal's structure and ground state.", "The ground state's two gaps alone don't show whether spin–orbit coupling has inverted the bands.", "With spin–orbit coupling a gap in r²SCAN+rVV10 is usually too narrow, unless the bands are inverted, so it needn't be nearer the real one than the gap without."], "caution": "Some of these results are doubtful; see the notes after them.", "values": {"net_doping_per_cm3": [1e+18, 1e+19, 1e+20, 1e+21], "seebeck_coefficient_microvolt_per_K": {"300 K": [-317, -161, -79, -50], "600 K": [27, -241, -166, -100], "900 K": [72, -38, -232, -144]}, "seebeck_coefficient_with_scattering_by_density_of_states_microvolt_per_K": {"300 K": [-223, -66, -2, -3], "600 K": [113, -75, -30, -16], "900 K": [100, 75, -43, -30]}, "seebeck_coefficient_by_axis_microvolt_per_K": {"a": {"300 K": [-316, -158, -73, -48], "600 K": [37, -233, -160, -98], "900 K": [84, -23, -225, -144]}, "c": {"300 K": [-331, -183, -113, -58], "600 K": [-72, -304, -204, -108], "900 K": [-27, -151, -271, -148]}}, "conductivity_over_relaxation_time_1e18_per_ohm_m_s": {"300 K": [0.28, 2.2, 12, 74], "600 K": [0.88, 1.6, 11, 73], "900 K": [3.4, 3.3, 9.7, 72]}, "conductivity_over_relaxation_time_by_axis_1e18_per_ohm_m_s": {"a": {"300 K": [0.38, 3.1, 16, 90], "600 K": [1.2, 2.2, 14, 89], "900 K": [4.5, 4.3, 12, 87]}, "c": {"300 K": [0.072, 0.6, 4.7, 41], "600 K": [0.25, 0.56, 4.7, 41], "900 K": [1.1, 1.1, 4.5, 40]}}, "undoped_seebeck_coefficient_microvolt_per_K": {"300 K": 112, "600 K": 98, "900 K": 84}, "undoped_seebeck_coefficient_with_scattering_by_density_of_states_microvolt_per_K": {"300 K": 214, "600 K": 138, "900 K": 102}, "undoped_seebeck_coefficient_by_axis_microvolt_per_K": {"a": {"300 K": 111, "600 K": 107, "900 K": 95}, "c": {"300 K": 118, "600 K": 8, "900 K": -12}}, "undoped_conductivity_over_relaxation_time_1e18_per_ohm_m_s": {"300 K": 0.053, "600 K": 0.92, "900 K": 3.4}, "undoped_conductivity_over_relaxation_time_by_axis_1e18_per_ohm_m_s": {"a": {"300 K": 0.073, "600 K": 1.3, "900 K": 4.6}, "c": {"300 K": 0.015, "600 K": 0.25, "900 K": 1.1}}, "undoped_carriers_of_each_sign_per_cm3": {"300 K": 6.9e+16, "600 K": 2e+18, "900 K": 1.1e+19}, "fermi_level_above_the_conduction_band_bottom_eV": {"300 K": [-0.03, 0.04, 0.16, 0.37], "600 K": [-0.1, -0.03, 0.12, 0.35], "900 K": [-0.12, -0.09, 0.06, 0.32]}, "conductivity_mass_in_electron_masses": {"300 K": [0.1, 0.13, 0.23, 0.38], "600 K": [0.18, 0.19, 0.26, 0.39], "900 K": [0.26, 0.27, 0.3, 0.39]}, "seebeck_mass_in_electron_masses": {"300 K": [0.27, 0.31, 0.59, 1.7], "600 K": [0.48, 0.51, 0.77, 1.8], "900 K": [0.85, 0.86, 1.1, 1.9]}, "highest_power_factor_over_relaxation_time_1e10_W_per_m_K2_s": {"300 K": 18, "600 K": 73, "900 K": 150}, "doping_at_that_power_factor_per_cm3": {"300 K": 1e+21, "600 K": 1e+21, "900 K": 1e+21}, "seebeck_coefficient_at_that_power_factor_microvolt_per_K": {"300 K": -50, "600 K": -100, "900 K": -144}, "with_a_coefficient_of_at_least_100_microvolt_per_K": {"highest_power_factor_over_relaxation_time_1e10_W_per_m_K2_s": {"300 K": 6.4}, "doping_at_that_power_factor_per_cm3": {"300 K": 4e+19}, "seebeck_coefficient_at_that_power_factor_microvolt_per_K": {"300 K": -101}}, "gap_of_these_bands_eV": 0.18}, "structure": {"cell": {"a": 4.479, "c": 31.822}, "sites": [["Ca", "2a", 0, 0, 0], ["Sn", "4e", 0, 0, 0.2007], ["Sn", "4e", 0, 0, 0.3997], ["Te", "2b", 0, 0, 0.5], ["Te", "4e", 0, 0, 0.1003], ["Te", "4e", 0, 0, 0.3]], "relaxed_in": "r²SCAN+rVV10", "starting_structure": "a calculated one, made by putting other elements into a structure from the Materials Project or the Crystallography Open Database and relaxing it with the learned potential PET-OMat"}, "ground_state": {"method": "r²SCAN+rVV10", "program": "dft", "energy_above_hull_meV_per_atom": 10, "magnetic_order": "none"}, "notes_on_the_results": {"notes": ["The undoped crystal's own electrons and holes change the coefficient by 10 μV/K or more up to 10¹⁹ per cm³ at 600 K and up to 10²⁰ at 900 K, and the second set's often at heavier doping and lower temperature too. Those values, of which some even have their sign reversed, hang on the gap, and on giving electrons and holes the same relaxation time. r²SCAN usually makes a gap too narrow. HSE06 gives these bands a gap of 0.32 eV.", "The bands have a gap of 0.18 eV, against a gap of 0.39 eV without spin–orbit coupling.", "The sums count the calculated bands' states within 1.2 eV of the band edges, with BoltzTraP2's limit on the Fermi function's argument (fd._FD_XMAX) set to 60. For the second set, our script finds the mean squared velocity at each energy in bins of 0.005 meV, on up to eight randomly shifted k-meshes.", "BoltzTraP2 interpolated the bands from 1,071 k-points that symmetry leaves distinct, and misses further points near the edges by about 5 meV. The crystal's lattice planes lie up to 15.9 Å apart, so each k-point near a band edge was put on a line of 16 across the zone, at right angles to those planes. As a check, the sums were repeated with lines of half as many, and with a Fourier series that is smoother from one line to the next, and on a coarser mesh of the interpolated bands, each time with other random shifts. That changes the given tables of Seebeck coefficients and conductivities by 2% or less, with a coefficient's size taken as at least 86 μV/K and at most 500.", "The highest power factor is sought among the dopings of 10¹⁷ to 10²¹ per cm³ that give the coefficient the carriers' own sign, and leave the Fermi level within 0.5 eV of the gap. At 300, 600 and 900 K it is still rising at one of those limits. At 300 K its coefficient is under 100 μV/K in size, so the carriers' own conduction of heat would leave a poor thermoelectric.", "The remaining notes are on the crystal's structure and ground state.", "In r²SCAN+rVV10, a gap as narrow as this crystal's is often half the real one, or less."]}, "run_times": {"this_property": ["r²SCAN single point, 2 runs (10 atoms): 8 s (25 k-points) and 16 s (144 k-points) on 4 vCPUs (AMD EPYC).", "r²SCAN single point with band energies, 6 runs (10 atoms, 81 k-points): from 12 s (bands at 10 k-points) to 23 s (bands at 60 k-points) on 4 vCPUs (AMD EPYC), summing to 1.7 min.", "r²SCAN+SOC single point with band energies, 4 runs (10 atoms, 81 k-points): from 18 s (bands at 22 k-points) to 3.3 min (bands at 89 k-points) on 16 vCPUs, summing to 5.7 min.", "r²SCAN+SOC single point with band energies, 3 runs (10 atoms, 81 k-points): from 2.4 min (bands at 226 k-points) to 5.1 min (bands at 227 k-points) on 16 vCPUs (Intel Xeon), summing to 10 min.", "BoltzTraP2, band interpolation and Boltzmann transport, 4 runs (10 atoms, 13 bands): from 18 s to 45 s (both of those: 1,071 irreducible k-points) on 4 vCPUs (AMD EPYC), summing to 1.8 min.", "Together these used 4.5 vCPU-hours."]}}